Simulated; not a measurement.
{"material": "amorphous Ta₅₂Ba₁₉Ti₁₇Zr₁₂ oxide", "nominal_atomic_percent": {"Ba": 6.19, "O": 67.43, "Ta": 16.94, "Ti": 5.54, "Zr": 3.91}, "how_its_cells_were_made": "The learned potential PET-MAD-S 1.6 cooled 6 melts of about 100 atoms (starting temperature 3900 to 4400 K) at 85 to 97 K/ps, with its pressure corrected to DFT's, to 45% of their starting temperature, and then to 300 K in a few ps. VASP, in r²SCAN+rVV10 without spin, then relaxed each glass's atoms and volume at 0 K. Springs kept the hot anions from pairing. So fast a quench leaves more disorder than a real glass has, and the composition may really crystallise or unmix.", "cell": "Number 4 of 6. One cell's values scatter about the glass's.", "atoms_in_the_cell": {"Ba": 7, "O": 70, "Ta": 18, "Ti": 5, "Zr": 4}, "structure": {"method": "A learned potential's quench, last relaxed in r²SCAN+rVV10 by our DFT code.", "cubic_cell_side_angstrom": 11.309, "positions_angstrom": {"Ba": [[9.12, 1.42, 9.84], [4.1, 9.03, 0.76], [3.88, 2.79, 4.27], [6.93, 3.83, 6.92], [1.01, 9.24, 2.68], [10.94, 3.87, 6.44], [6.05, 4.75, 0.06]], "O": [[6.27, 2.05, 11.15], [10.01, 7.56, 8.83], [3.01, 9.99, 9.94], [4.77, 3.23, 9.13], [8.97, 4.98, 8.23], [4.16, 6.44, 0.78], [6.19, 6.34, 6.07], [10.69, 3.82, 3.59], [9.99, 7.59, 11.27], [1.0, 8.35, 10.12], [1.55, 6.59, 1.86], [7.76, 7.76, 4.34], [10.4, 1.45, 0.96], [1.95, 10.97, 0.78], [7.98, 0.26, 0.86], [5.77, 1.59, 5.78], [6.92, 8.29, 11.21], [0.16, 6.69, 4.47], [5.93, 10.9, 10.57], [10.28, 3.78, 10.16], [6.56, 4.13, 4.26], [6.49, 1.78, 2.88], [4.61, 0.12, 8.25], [10.49, 10.82, 3.42], [4.3, 5.64, 3.44], [10.79, 1.53, 7.95], [9.44, 10.88, 6.41], [5.32, 5.62, 8.59], [1.84, 11.27, 8.05], [9.99, 8.04, 6.01], [10.5, 9.92, 0.75], [5.99, 10.29, 2.17], [3.83, 10.64, 6.13], [9.8, 6.56, 2.67], [8.41, 9.16, 2.19], [1.89, 2.04, 2.43], [10.76, 9.74, 8.15], [1.82, 3.76, 8.87], [1.89, 4.62, 3.39], [11.14, 4.43, 1.2], [2.42, 8.0, 4.9], [0.62, 6.35, 7.15], [5.9, 10.03, 5.15], [7.38, 7.8, 8.29], [1.25, 2.08, 10.92], [0.38, 5.75, 9.95], [1.8, 8.45, 7.61], [0.02, 1.13, 5.48], [4.13, 3.61, 1.72], [6.94, 6.28, 2.12], [6.72, 1.45, 8.31], [8.68, 9.79, 9.62], [5.31, 8.16, 3.7], [8.94, 5.38, 5.25], [8.3, 5.75, 10.99], [5.08, 8.65, 9.06], [8.4, 3.68, 2.03], [8.63, 2.31, 5.29], [9.21, 1.57, 3.06], [8.03, 10.86, 4.2], [0.64, 9.82, 5.73], [4.35, 8.2, 6.72], [3.33, 10.03, 3.36], [7.08, 10.18, 7.58], [2.9, 6.28, 8.89], [2.3, 4.23, 0.37], [11.3, 11.02, 10.08], [4.29, 1.01, 1.47], [3.6, 4.19, 6.62], [3.5, 1.31, 10.38]], "Ta": [[4.01, 9.15, 4.78], [0.8, 7.96, 5.97], [9.68, 5.74, 9.72], [9.61, 11.21, 1.75], [5.31, 1.42, 9.59], [0.15, 0.01, 7.16], [10.62, 9.09, 10.18], [0.3, 5.44, 2.85], [2.83, 2.28, 0.96], [6.13, 0.74, 1.38], [9.6, 0.66, 4.83], [7.04, 9.43, 3.56], [1.81, 0.14, 10.35], [5.76, 0.02, 6.67], [3.17, 5.39, 1.9], [6.77, 9.36, 9.76], [5.68, 7.19, 7.65], [3.49, 4.49, 8.38]], "Ti": [[7.76, 2.92, 3.61], [9.43, 6.86, 4.59], [10.13, 3.05, 1.99], [0.78, 3.88, 10.51], [1.25, 6.96, 8.81]], "Zr": [[3.36, 9.68, 8.02], [6.15, 6.16, 3.94], [8.46, 7.29, 1.24], [8.96, 9.07, 7.48]]}}, "density": {"method": "The volume that VASP's r²SCAN+rVV10 gave after the learned potential's quench.", "known_error": "It was 4% from the measured density (root mean square) in 45 oxide glasses and dense films.", "g_per_cm3": 6.82}, "thermal_conductivity": {"method": "Calculated by the harmonic theory of Allen and Feldman, in r²SCAN+rVV10 without spin, by our plane-wave PAW DFT code. That relaxed the cell's atoms again at its volume, to 0.003 eV/Å, and found its force constants by perturbation theory, at 500 eV and Γ. They were interpolated to 4×4×4 wavevectors, with the long-ranged forces of the Born charges. A mode's diffusivity sums its couplings to the others by the heat flux, and we gave that sum's delta function a Gaussian's standard deviation of 1 meV, which is four spacings of the lower half of the modes. The modes have Bose–Einstein statistics, and the structure is frozen at every temperature. Anharmonicity, the long free paths of sound waves, any electrons' heat and a film's interfaces are left out.", "known_error": "It usually reads low, and it failed its check on films. For about 55 bulk oxide glasses at room temperature, it gave a median 0.8 of the measured value, and 0.65 to 1.1 for eight in ten. About a quarter of those were measured as diffusivities, which we multiplied by our own heat capacities. For 19 oxide and nitride films the median was 0.8 too, but that range was 0.5 to 1.6, and it predicted the changes between one laboratory's films no better than assuming none. In–Zn and In–Ga–Zn oxides read 0.45 to 0.75, and no oxide of Hf or Zr could be checked. Other temperatures are nearly unchecked, and the cold values can be much lower still, as Si₃N₄'s was at 100 K.", "at_300_k_w_per_m_k": 0.652, "along_x_y_and_z_at_300_k_w_per_m_k": [0.706, 0.633, 0.618], "by_temperature_w_per_m_k": {"100 K": 0.343, "150 K": 0.459, "200 K": 0.544, "250 K": 0.607, "300 K": 0.652, "400 K": 0.711, "500 K": 0.744, "600 K": 0.764}}, "dielectric_response": {"method": "Perturbation theory in r²SCAN+rVV10 by our DFT code, on a shifted 2×2×2 mesh, with the ions' part from the harmonic modes at Γ. One soft mode can dominate that part in a cell.", "known_error": "These weren't themselves checked against measurements. In 356 oxide cells both constants were a median 2% above those of a method in VASP, whose static constant erred by about 25% against measured oxides. That one was 1.6 to 1.8 times too high for five of nine films with much La or Zr, and only 0.4 to 0.6 of the four highest measured constants, those of Nb₂O₅, SrTa₂O₆, LaLuO₃ and a bismuth borate.", "electronic_dielectric_constant": 4.24, "static_dielectric_constant": 18.8, "mean_born_charges_e": {"Ba": 2.97, "O": -2.41, "Ta": 5.69, "Ti": 4.69, "Zr": 5.5}}, "run_times": ["r²SCAN+rVV10 relaxation, perturbation theory with a field and Allen–Feldman sums in our DFT code (104 atoms): 966 s on 16 vCPUs (AMD EPYC)."]}